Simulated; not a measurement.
{"formula": "AgMg2AlTe4", "space_group": "I-42m", "property": "point defect", "of": {"defect": "interstitial H"}, "method": {"name": "HSE06 supercell at one k-point, with the atoms held where r²SCAN+rVV10 left them after a search in PBEsol, and corrected for its size", "program": "VASP 6.6.1, with our DFT code for the band gap and the permittivities, and pydefect 0.10.1 for the correction", "known_error": "Hydrogen's levels were 0.09 eV from measured ones on average in eight semiconductors."}, "notes": ["Charges from +1 to −1 were calculated, in a supercell of 48 atoms whose images lie 11.9 Å apart. There, at one mean-value k-point, away from Γ, VASP relaxed ten defect structures with PBEsol, and then, with r²SCAN+rVV10, the best at each charge that the defect held. A relaxation stops, often at its first step in the second functional, once it is predicted to gain under 4 meV more in the first or 8 meV in the second, and that gain is counted. One that runs out of steps may have up to 50 meV left. The size correction (after Kumagai and Oba) uses a static permittivity of 8.0 to 8.1 by axis.", "Only its likeliest places were calculated, so a lower one may have been missed. Only the nearest neighbours are listed, so longer bonds may be left out.", "The remaining notes are on the crystal's structure and ground state.", "r²SCAN+rVV10 puts Cu's and Ag's filled d levels too high, so such a compound's gap is typically 0.6 to 1.1 eV too narrow, and can close.", "With spin–orbit coupling a gap in r²SCAN+rVV10 is usually too narrow, so it needn't be nearer the real one than the gap without."], "caution": "Some of these results are doubtful; see the notes after them.", "values": {"host_band_gap_eV": 2.68, "stable_charges": [1, -1], "transition_levels": [{"charges": "+1/-1", "above_valence_band_eV": 1.21, "below_conduction_band_eV": 1.47}]}, "structure": {"cell": {"a": 6.402, "c": 12.414}, "sites": [["Ag", "2a", 0, 0, 0], ["Mg", "4d", 0, 0.5, 0.25], ["Al", "2b", 0, 0, 0.5], ["Te", "8i", 0.2378, 0.2378, 0.3794]], "relaxed_in": "r²SCAN+rVV10", "starting_structure": "a calculated one from the Alexandria database"}, "ground_state": {"method": "r²SCAN+rVV10", "program": "our DFT code", "energy_above_hull_meV_per_atom": 6, "magnetic_order": "none"}, "notes_on_the_results": {"notes": ["VASP then ran HSE06 on four of the defect's structures and on the perfect cell, with the atoms held. Those are the states that were stable in r²SCAN or might become so, and the hybrid hasn't tested any other charge. The valence-band top is the perfect cell's highest level, moved by r²SCAN's step from its k-point to the true top, and the gap of 2.7 eV is HSE06's by our DFT code. These values leave out spin–orbit coupling, which narrows the ground state's gap by 0.19 eV.", "As the Fermi level rises through the gap, the defect's charge goes from +1 to −1. (+1/−1) lies 1.21 eV above the valence-band top and 1.47 eV below the conduction-band bottom. It takes more than one electron at once (negative U), and there the charge 0 lies 0.80 eV higher.", "Counting from the valence-band top, the study from r²SCAN+rVV10's energies, in the same gap, has (+1/−1) at 1.14 eV.", "At a charge of +1, it has 1 Te at 1.74 Å and 1 Ag at 1.96 Å. At a charge of −1, it has 1 Al at 1.69 Å, and one Al atom has moved 0.8 Å towards it.", "HSE06 often makes so wide a gap too narrow, by a few tenths of an eV or, in the widest, by over 2 eV, so levels may lie further from one edge or both than is given, and one just inside the true gap may be missed."]}, "run_times": {"this_property": ["Our DFT code, r²SCAN single point, 2 runs (8 atoms): 10 s (36 k-points) and 26 s (147 k-points) on 4 vCPUs.", "Our DFT code, r²SCAN single point with band energies, 3 runs (8 atoms): from 5 s (75 k-points, bands at 4 k-points) to 17 s (36 k-points, bands at 39 k-points) on 4 vCPUs (Intel Xeon 6975P-C), summing to 30 s.", "Our DFT code, HSE06 single point with band energies (8 atoms, 75 k-points, bands at 3 k-points): 78 s on 16 vCPUs (AMD EPYC).", "Our DFT code, r²SCAN DFPT Γ-point phonons, permittivity and Born charges with their ground state (8 atoms, 75 k-points, 7×7×7 k-mesh for the density and further k-points of its own for the field's response): 43 s on 16 vCPUs (AMD EPYC).", "pydefect, finite-size charge corrections, 20 runs: 2 to 3 s each on 4 vCPUs (AMD EPYC), summing to 47 s.", "Its runs, timed or not, include those on the perfect crystal, and the semilocal search for the defect's structures."]}}